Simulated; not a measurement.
{"formula": "BaV2TeO8", "space_group": "P2_1/c", "property": "point defect", "of": {"defect": "Ba vacancy"}, "method": {"name": "r²SCAN supercell at one k-point, searched from several starting structures in PBEsol, corrected for its size, and set against HSE06's band edges", "program": "VASP 6.6.1, with our DFT code for the band edges and the permittivity, and pydefect 0.10.1 for the correction"}, "notes": ["Charges from +2 to −2 were calculated, in a supercell of 96 atoms whose images lie 11.2 Å apart. There, at one mean-value k-point, away from Γ, VASP relaxed 52 defect structures with PBEsol, and then, with r²SCAN, the best at each charge that the defect held. A relaxation stops, often at its first step in the second functional, once it is predicted to gain under 4 meV more in the first or 8 meV in the second, and that gain is counted. One that runs out of steps may have up to 50 meV left. The size correction (after Kumagai and Oba) uses a static permittivity of 8 to 21 by axis.", "Only the nearest neighbours are listed, so longer bonds may be left out.", "The remaining notes are on the crystal's structure and ground state.", "In our tests on thirteen oxides of pentavalent V, the gap in r²SCAN was from 13% narrower than the measured one to 30% wider, and more often wider."], "caution": "Some of these results are doubtful; see the notes after them.", "values": {"stable_charges": null, "transition_levels": null, "formation_energy_with_fermi_level_at_valence_band_top_eV": null, "formation_energy_with_fermi_level_in_mid_gap_eV": null}, "structure": {"cell": {"a": 9.675, "b": 5.625, "c": 14.302, "beta": 111.8}, "sites": [["Ba", "4e", 0.2533, 0.1867, 0.161], ["V", "4e", 0.0185, 0.1508, 0.3649], ["V", "4e", 0.494, 0.1595, 0.4124], ["Te", "4e", 0.2161, 0.6666, 0.4079], ["O", "4e", 0.0674, 0.1277, 0.2662], ["O", "4e", 0.0749, 0.6202, 0.937], ["O", "4e", 0.1043, 0.0994, 0.941], ["O", "4e", 0.1638, 0.6712, 0.1733], ["O", "4e", 0.3457, 0.6126, 0.5439], ["O", "4e", 0.3626, 0.1372, 0.8595], ["O", "4e", 0.3737, 0.543, 0.9543], ["O", "4e", 0.487, -0.0103, 0.6807]], "relaxed_in": "r²SCAN", "starting_structure": "a measured one from the Crystallography Open Database"}, "ground_state": {"method": "r²SCAN", "program": "our DFT code", "energy_above_hull_meV_per_atom": 3, "magnetic_order": "none"}, "notes_on_the_results": {"notes": ["The band edges are HSE06's, by our DFT code, 3.9 eV apart. Aligned by the mean electrostatic potential, HSE06's valence-band top lies 0.50 eV below r²SCAN's, and its conduction-band bottom 0.56 eV above r²SCAN's, whose gap is 2.82 eV with the supercell's settings. These values leave out spin–orbit coupling, which hardly changes the ground state's gap. Unless it is said below, a deep level stays put while those edges move, so its depth changes by that edge's shift.", "The defect's levels aren't settled, since at a charge of +2 the whole cell rearranged. Started from the same rearrangement, the perfect supercell gains nothing that matters in PBEsol, so the rearrangement is the defect's own, and reaches too far for this cell.", "The study goes on without counting those runs of the defect, so none of the numbers below is settled. As the Fermi level rises through the gap, the defect's charge goes from +2 to 0, then −2. (+2/0) lies 1.25 eV above the valence-band top and 2.63 eV below the conduction-band bottom. It takes more than one electron at once (negative U), and there the charge +1 lies 0.43 eV higher. (0/−2) lies 1.60 eV above the valence-band top and 2.28 eV below the conduction-band bottom. It takes more than one electron at once (negative U), and there the charge −1 lies 0.47 eV higher with its hole self-trapped (and its self-interaction taken out).", "At a charge of −2, its 9 nearest O (at first 2.75 to 3.15 Å away) move by up to 0.2 Å outwards. At a charge of 0, one O atom nearby moves 1.2 Å, and then has 1 V at 1.84 Å and 1 Te at 1.93 Å, while one other O atom moves 0.6 Å towards the site. At a charge of +2, one O atom nearby moves 1.2 Å away from the site, and then has 1 V at 1.74 Å and 1 Te at 1.97 Å, while 2 other O atoms move 0.6 to 1.1 Å.", "Formation energy, not settled: 1.13 eV with the Fermi level in mid-gap (−0.71 eV at the valence-band top and −2.76 eV at the conduction-band bottom), under the conditions of growth that favour the defect most, with a chemical potential, counted from the element at 0 K, of −7.23 eV for Ba, in equilibrium with O₂ gas at 1000 K and 1 bar, solid BaV₂O₆ from the Materials Project and solid BaV₃O₈ from the Materials Project. Under the conditions that favour it least, it costs 0.74 eV more. Where the energy is below zero, the defect would form until it had moved the Fermi level. These energies put the crystal 3 meV per atom above its competing phases of other formulas, which is within the functional's error, so it is taken as level with them, which narrows the chemical potentials' range or fixes them.", "At a charge of +2 the defect can capture an electron from the conduction-band bottom, which frees 2.20 eV. Its luminescence isn't settled, since its levels aren't, so these numbers are only for information. The atoms then move, by 4.6 amu^½ Å in mass-weighted distance, and give 0.99 eV to phonons, so the emission peaks at 1.20 eV. Of that relaxation, 0.20 eV is the correction for the cell's size, mostly for the ions' polarisation beyond it. The motion and its forces are only those within the cell. By the forces that set off that motion, the phonons' mean energy is 38 meV, and so the Huang–Rhys factor is 26. That makes the band 0.46 eV wide at half its height in the cold, and 0.58 eV at 300 K. The two states' parabolas cross 0.36 eV up, which is the classical barrier to capture without light. Any error in HSE06's gap passes into these energies. This capture is at the level (+2/+1), 1.68 eV above the valence-band top and 2.20 eV below the conduction-band bottom. That isn't among the levels above, since the state at a charge of +1 misses being stable by 0.43 eV where it comes nearest. In that state, with one unpaired electron and 69% of the atoms' spin on one Te and four O, one O atom nearby moves 1.2 Å, and then has 1 V at 1.83 Å and 1 Te at 1.94 Å, while 2 other O atoms move 0.6 to 0.7 Å.", "At a charge of +2 and 0 at least one starting structure didn't settle, or rearranged the whole cell, and is left out. At a charge of 0 or above, the vacancy's holes can bond the anions around it in many ways. So further starting structures brought those anions together, or moved one towards the empty site. The most promising new structures, if any, were also relaxed in r²SCAN, and count where it finds them clearly lower. A still lower one isn't ruled out.", "These further numbers aren't settled. Another state at a charge of +2 isn't counted, since the whole cell rearranged. If it is counted, then by r²SCAN's own states, at +2, +1, 0, −1 and −2, without the trapped one, (+2/0) lies 1.35 eV above the valence-band top."], "on_the_method": {"known_error": "This sort of defect wasn't checked systematically, but donors' levels deeper than 0.1 eV were 0.4 eV from measured ones on average, and anion vacancies' 0.6 eV; formation energies were 0.5 eV off for Schottky and Frenkel pairs, nearly all in halides, and a like calculation of neutral oxygen vacancies was 0.8 eV off."}}, "run_times": {"this_property": ["Our DFT code, r²SCAN single point (48 atoms, 12 k-points): 24 s on 4 vCPUs (AMD EPYC).", "Our DFT code, HSE06 single point with band energies (48 atoms, 12 k-points, bands at 1 k-point): 4.2 min on 32 vCPUs (AMD EPYC).", "Our DFT code, r²SCAN single point with band energies (48 atoms, 30 k-points, bands at 4 k-points): 15 s on 16 vCPUs (AMD EPYC).", "Our DFT code, r²SCAN DFPT Γ-point phonons, permittivity and Born charges with their ground state (48 atoms, 24 k-points, further k-points of its own for the field's response): 4.9 min on 16 vCPUs (AMD EPYC).", "pydefect, finite-size charge corrections, 38 runs: 2 to 8 s each on 4 vCPUs, summing to 1.9 min.", "Its runs, timed or not, include those on the perfect crystal, and any on an element, but not those behind its hull of competing phases."]}}